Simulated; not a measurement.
{"formula": "Pt5GeAs", "space_group": "P4/mmm", "property": "relaxed structure and formation energy", "method": {"name": "r²SCAN", "program": "our DFT code", "known_error": "On alloys and other crystals with few anions or none in our tests, it missed measured formation enthalpies by 0.05 eV per atom and volumes by 1.5% on average. Its competing phases and elements may have used any of our builds. Put on one zero, their energies agreed within 0.13 meV per atom in nine of ten, but about one magnetic run in fifty ended in another state."}, "notes": ["A learned potential took the relaxation's first steps, and DFT finished it. No distortion of lower symmetry was looked for, except any that an order of spins or orbitals brings, so the crystal may be unstable against one.", "The values with spin–orbit coupling rest on a further run, with no atom moved. All the others leave it out. In our tests on six compounds, our DFT code and VASP differed by 0.01 eV per atom on average in the coupling's effect on the formation energy.", "The hull is built from a list of measured and predicted phases of these elements, in the same method. Most of those were relaxed by a learned potential and then loosely by DFT, which in a few left the potential's cell as it was.", "In our tests the cohesive energies of 22 transition metals missed by 0.4 eV per atom on average, and a compound carries its elements' errors in proportion.", "The states at the Fermi level are averaged over about 0.1 eV.", "A label such as Pt1 counts that element's sites, in the structure's order.", "The formation energy is relative to fcc Pt, diamond Ge and black As (not its usual form).", "Our list of phases has no other structure of this formula, so none was compared."], "values": {"formation_energy_eV_per_atom": -0.19, "energy_above_hull_meV_per_atom": 128, "cohesive_energy_eV_per_atom": 5.21, "band_gap_eV": 0.0, "states_at_fermi_level_per_eV_per_atom": 0.59, "unenhanced_sommerfeld_coefficient_mJ_per_K2_per_mol_of_atoms": 1.39, "density_g_per_cm3": 16.67, "volume_Å3_per_atom": 15.98, "magnetic_order": "none", "formation_energy_with_spin_orbit_eV_per_atom": -0.145, "band_gap_with_spin_orbit_eV": 0.0, "states_at_fermi_level_with_spin_orbit_per_eV_per_atom": 0.63, "dimensions_of_bonding": 3, "is_polar": false, "nearest_neighbours_Å": {"Pt–As": 2.54, "Pt–Ge": 2.78}, "neighbours": {"Pt1": "4 Ge at 2.78 Å and 8 Pt at 2.81 Å [cuboctahedron]", "Pt2": "2 As at 2.54 Å, 7 Pt (4 at 2.78, 2 at 2.81 and 1 at 3.21 Å) and 2 Ge at 2.81 Å", "Ge": "12 Pt (4 at 2.78 and 8 at 2.81 Å) [cuboctahedron]", "As": "8 Pt at 2.54 Å [AsPt₈ cube]"}, "shortest_distances_of_other_pairs_Å": {"Ge–Ge": 3.93}, "lowest_mixture_of_other_formulas": [{"formula": "Pt5As2", "space_group": "C2/c", "share_of_atoms": 0.5, "formation_energy_eV_per_atom": -0.269, "structure_is_by_analogy": true}, {"formula": "Pt2Ge", "space_group": "I4/mmm", "share_of_atoms": 0.429, "formation_energy_eV_per_atom": -0.428, "structure_is_by_analogy": true}, {"formula": "Pt", "share_of_atoms": 0.071}], "energy_above_that_mixture_meV_per_atom": 128}, "structure": {"cell": {"a": 3.933, "c": 7.231}, "sites": [["Pt", "1a", 0, 0, 0], ["Pt", "4i", 0, 0.5, 0.2781], ["Ge", "1c", 0.5, 0.5, 0], ["As", "1b", 0, 0, 0.5]], "relaxed_in": "r²SCAN", "before_relaxation": {"source": "a guess, made by putting other elements into a known structure and scaling its cell", "space_group": "P4/mmm", "cell": {"a": 4.032, "c": 6.982}, "sites": [["Pt", "1a", 0, 0, 0], ["Pt", "4i", 0, 0.5, 0.27], ["Ge", "1c", 0.5, 0.5, 0], ["As", "1b", 0, 0, 0.5]]}}, "notes_on_the_results": {"notes": ["No lower state came from starting with parallel spins."]}, "run_times": {"relaxation_and_ground_state": ["The learned potential PET-MAD, first guess at the structure, which DFT may not use (7 atoms): 13 s on 4 vCPUs (AMD EPYC).", "Our DFT code, r²SCAN single point, 5 runs (7 atoms): from 6 s (294 k-points, light settings) to 14 s (810 k-points) on 4 vCPUs (AMD EPYC), summing to 48 s.", "Our DFT code, r²SCAN relaxation (7 atoms, 384 k-points, 7 steps): 16 s on 4 vCPUs (AMD EPYC).", "Our DFT code, r²SCAN relaxation (7 atoms, 810 k-points, 6 steps): 10 s on 16 vCPUs (AMD EPYC).", "Our DFT code, r²SCAN single point with band energies (7 atoms, 384 k-points, bands at 175 k-points): 16 s on 4 vCPUs (AMD EPYC).", "Our DFT code, r²SCAN single point with density of states (7 atoms, 216 k-points, 1,728-point k-mesh for the density of states): 18 s on 4 vCPUs (AMD EPYC).", "Our DFT code, r²SCAN+SOC single point with density of states (7 atoms, 216 k-points, 1,728-point k-mesh for the density of states): 16 s on 16 vCPUs (AMD EPYC).", "Together these used 14 vCPU-minutes."]}}